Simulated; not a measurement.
{"formula": "Pd3Se4", "space_group": "R-3m", "property": "relaxed structure and formation energy", "method": {"name": "r²SCAN+rVV10", "program": "dft", "known_error": "On layered crystals in our tests, it missed measured formation enthalpies by 0.08 eV per atom and volumes by 1.9% on average. Its competing phases and elements may have used one too. Put on one zero, their energies agreed within 0.13 meV per atom in nine of ten, but about one magnetic run in fifty ended in another state."}, "notes": ["A learned potential took the relaxation's first steps, and DFT finished it. No distortion of lower symmetry was looked for, except any that an order of spins or orbitals brings, so the crystal may be unstable against one.", "The hull is built from a list of measured and predicted phases of these elements, in the same method. Most of those were relaxed by a learned potential and then loosely by DFT, which in a few left the potential's cell as it was.", "In our tests the cohesive energies of 22 transition metals missed by 0.4 eV per atom on average, and a compound carries its elements' errors in proportion.", "The states at the Fermi level are averaged over about 0.1 eV.", "A label such as Pd1 counts that element's sites, in the structure's order.", "The formation energy is relative to fcc Pd (ferromagnetic in r²SCAN+rVV10, unlike the real metal; the moments lower that metal by about 10 meV per Pd atom) and trigonal Se."], "values": {"formation_energy_eV_per_atom": -0.287, "energy_above_hull_meV_per_atom": 67, "cohesive_energy_eV_per_atom": 3.74, "band_gap_eV": 0.0, "states_at_fermi_level_per_eV_per_atom": 0.36, "unenhanced_sommerfeld_coefficient_mJ_per_K2_per_mol_of_atoms": 0.84, "density_g_per_cm3": 7.74, "volume_Å3_per_atom": 19.48, "magnetic_order": "none", "dimensions_of_bonding": 2, "is_polar": false, "nearest_neighbours_Å": {"Pd–Se": 2.45}, "neighbours": {"Pd1": "6 Se at 2.52 Å [PdSe₆ octahedron, angles 84 to 96°]", "Pd2": "3 Se at 2.45 Å and 3 Pd at 2.66 Å", "Se1": "3 Pd at 2.52 Å", "Se2": "3 Pd at 2.45 Å"}, "lowest_mixture_of_other_formulas": [{"formula": "PdSe", "space_group": "P4_2/m", "share_of_atoms": 0.571, "formation_energy_eV_per_atom": -0.378, "structure_is_from": "the Materials Project"}, {"formula": "PdSe2", "space_group": "P-3m1", "share_of_atoms": 0.429, "formation_energy_eV_per_atom": -0.323, "structure_is_by_analogy": true}], "energy_above_that_mixture_meV_per_atom": 67}, "structure": {"cell": {"a": 3.749, "c": 33.604}, "sites": [["Pd", "3a", 0, 0, 0], ["Pd", "6c", 0, 0, 0.1437], ["Se", "6c", 0, 0, 0.295], ["Se", "6c", 0, 0, 0.4432]], "relaxed_in": "r²SCAN+rVV10", "before_relaxation": {"source": "a guess, made by putting other elements into a known structure and scaling its cell", "space_group": "R-3m", "cell": {"a": 3.876, "c": 34.397}, "sites": [["Pd", "3a", 0, 0, 0], ["Pd", "6c", 0, 0, 0.146], ["Se", "6c", 0, 0, 0.295], ["Se", "6c", 0, 0, 0.443]]}}, "notes_on_the_results": {"notes": ["Through its 6 Se, Pd1 shares edges with 6 Pd. Through its 3 Se, Pd2 shares corners with 6 Pd (Pd–Se–Pd 100°).", "The strongest bonds, judged by their lengths, form layers, and the shortest contact between those is Se–Se at 3.23 Å.", "Another structure of this formula, one built by analogy with a form of Ni₃Se₄, in space group C2/m, lies 36 meV per atom below the crystal. That structure has a formation energy of −0.323 eV per atom and 19.4 Å³ per atom, and is listed with 7 atoms in its primitive cell. On its own mesh of k-points, that structure's gap is zero in r²SCAN+rVV10.", "The PdSe₂ in the mixture lies 9 meV per atom below a measured form, which is in space group Pbca (COD 1539273).", "No lower state came from starting with parallel spins."]}, "run_times": {"relaxation_and_ground_state": ["The learned potential PET-MAD, first guess at the structure, which DFT may not use (7 atoms): 18 s on 4 vCPUs (AMD EPYC).", "r²SCAN+rVV10 single point, 4 runs (7 atoms): from 9 s (100 k-points, spin-polarised) to 18 s (338 k-points, spin-polarised, light settings) on 4 vCPUs (AMD EPYC), summing to 53 s.", "r²SCAN+rVV10 relaxation, 2 runs (7 atoms): 11 s (338 k-points, 7 steps) and 14 s (784 k-points, 6 steps) on 16 vCPUs (AMD EPYC).", "r²SCAN+rVV10 single point with band energies (7 atoms, 432 k-points, bands at 160 k-points): 12 s on 16 vCPUs (AMD EPYC).", "Together these used 15 vCPU-minutes."]}}